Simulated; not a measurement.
{"formula": "ScZr4Se8", "space_group": "R-3m", "property": "vacancy", "of": {"defect": "Sc vacancy", "charge": 0}, "method": {"name": "r²SCAN supercell, relaxed in a fixed cell", "program": "dft", "known_error": "In 25 pure metals the vacancy's energy was 0.3 eV from the measured one on average and up to 1.1 eV off; no alloy or metallic compound was checked, and of magnetic compounds only two oxides, whose O vacancies were 0.3 and 0.9 eV too high."}, "notes": ["It is in a supercell of 52 atoms that repeats every 10.8 Å.", "In the compound the chemical potential of Sc is at most its element's, and wherever it is lower, the vacancy costs less by as much."], "caution": "Some of these results are doubtful; see the notes after them.", "values": {"formation_energy_with_its_atom_put_in_its_element_eV": 2.68, "the_same_with_no_atom_moved_eV": 2.87, "element_as": "hcp Sc (space group P6_3/mmc, ferromagnetic in r²SCAN, unlike the real metal; the moments lower that metal by about 40 meV per Sc atom)", "change_of_net_moment_muB": 0.0}, "structure": {"cell": {"a": 7.531, "c": 19.188}, "sites": [["Sc", "3a", 0, 0, 0], ["Zr", "3b", 0, 0, 0.5], ["Zr", "9d", 0.5, 0, 0.5], ["Se", "6c", 0, 0, 0.2485], ["Se", "18h", 0.1648, 0.8352, 0.5856]], "relaxed_in": "r²SCAN", "starting_structure": "a calculated one from the Alexandria database"}, "ground_state": {"method": "r²SCAN", "program": "dft", "energy_above_hull_meV_per_atom": 2, "magnetic_order": "none"}, "notes_on_the_results": {"notes": ["The energy with no atom moved is rough, since it adds the gain by relaxing as found on the relaxation's coarser k-points.", "Relaxing moves the nearest atoms: 6 Se by 0.01 Å outwards.", "The final run's finer k-points lowered the vacancy's energy by 0.14 eV, which is included. A learned potential (PET-OMat) gave DFT its first guess, and found no other low minimum by pushing the atoms around this vacancy."]}, "run_times": {"this_property": ["The learned potential PET-OMat, relaxations of a supercell with a vacancy (51 atoms, 1 defect position): 22 s on 16 vCPUs (AMD EPYC).", "r²SCAN relaxation in a fixed cell, 2 runs (3×3×3 k-mesh): 24 s (52 atoms, 4 steps) and 27 s (51 atoms, 5 steps) on 16 vCPUs (AMD EPYC).", "r²SCAN single point, 5 runs: from 12 s (13 atoms, 448 k-points) to 51 s (51 atoms, 112 k-points) on 16 vCPUs (AMD EPYC), summing to 2.4 min.", "r²SCAN single point (13 atoms, 108 k-points): 11 s on 4 vCPUs (AMD EPYC).", "Together these used 58 vCPU-minutes.", "Its runs, timed or not, include those on the perfect crystal, but not any shared ones behind its element's energy."]}}